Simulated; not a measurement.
{"formula": "ZrTiN2", "space_group": "P4/mmm", "property": "dilute substitutional solute", "of": {"solute": "Al"}, "method": {"name": "r²SCAN supercell, relaxed in a fixed cell and corrected for its strain", "program": "dft", "known_error": "In pure non-magnetic metals, plain r²SCAN missed 22 measured heats of solution by 0.13 eV on average and up to 0.5, 32 changes of volume by 0.6 Å³ and up to 3.8, with transition metals' the worst, and 18 bindings with a vacancy by 0.07 eV and up to 0.2, and all three heats at saturation were 0.3 to 0.7 eV too high; no compound was checked."}, "notes": ["One atom of Al took the place of one of Zr or Ti or N in a supercell of 68 atoms that repeats every 9.4 Å, and the atoms were relaxed in the fixed cell. Each of four unlike sites was calculated.", "No site between the atoms was calculated. Each relaxation kept its starting symmetry, so a lower form with less would have been missed. Zero-point motion and the entropy of vibrations are left out.", "An element's sites are numbered in the order in which the structure lists them."], "caution": "Some of these results are doubtful; see the notes after them.", "values": {"replaces": "Zr", "heat_of_solution_from_its_element_eV": -1.18, "chemical_potential_of_the_replaced_atom_for_that_heat_from_its_element_eV": -2.88, "heat_of_solution_at_saturation_eV": 1.05, "change_of_volume_Å3_per_solute_atom": -7.8}, "structure": {"cell": {"a": 3.141, "c": 4.427}, "sites": [["Zr", "1a", 0, 0, 0], ["Ti", "1d", 0.5, 0.5, 0.5], ["N", "1b", 0, 0, 0.5], ["N", "1c", 0.5, 0.5, 0]], "relaxed_in": "r²SCAN", "starting_structure": "an ordered model of a disordered alloy, made by putting other elements into a structure from the Materials Project or the Crystallography Open Database and relaxing it with the learned potential PET-OMat"}, "ground_state": {"method": "r²SCAN", "program": "dft", "energy_above_hull_meV_per_atom": 87, "magnetic_order": "none"}, "notes_on_the_results": {"notes": ["Its heat of solution on Zr is −1.18 eV, counted from fcc Al (space group Fm-3m), so dissolving it gives off heat. That is for the growth of the host that favours the solute most, with a chemical potential, counted from the element at 0 K, of −2.88 eV for Zr, in equilibrium with N₂ gas at 1000 K and 1 bar and solid TiN from the Materials Project. It would be −1.05 eV on Ti, 4.57 eV on N1 and 6.46 eV on N2, in the growth that favours each. So those differences aren't site preferences. In a growth in which the host is poorest in Zr, the Al prefers the site of Zr to that of Ti by 0.14 eV. In a growth in which the host is poorest in Ti, the Al prefers the site of Zr to that of Ti by 0.14 eV. In a growth in which the host is poorest in N, the Al prefers the site of Zr to that of Ti by 0.14 eV. At saturation the heat on Zr is 1.05 eV, with chemical potentials, counted from the elements at 0 K, of −2.23 eV for Al and −2.88 eV for Zr, in equilibrium with solid TiN from the Materials Project and solid AlN from the Materials Project. The higher that is, the less dissolves. The host lies 87 meV per atom above its competing phases, which set the chemical potentials. Its own atoms' are on average that much higher, and one element's may be several times that, which would shift the heats.", "Relaxing moves the nearest atoms: 6 N by 0.13 Å inwards on average. By the cell's stress and the host's bulk modulus, each atom of Al would shrink the crystal by 7.8 Å³, or 71% of a mean atom's volume. For the fixed cell's strain, 0.04 eV has been taken off its energy there. For so large a misfit, larger cells changed the heats by up to 0.2 eV in our tests. No moment was put on the solute.", "The remaining notes are on the crystal's structure and ground state.", "Another structure of this formula, one from the Materials Project in space group R-3m, lies 27 meV per atom below the crystal."]}, "run_times": {"this_property": ["Choice of a supercell: 3 s on 16 vCPUs (AMD EPYC).", "r²SCAN single point, 11 runs: from 17 s (4 atoms, 3,570 k-points) to 4.3 min (68 atoms, 210 k-points) on 16 vCPUs (AMD EPYC), summing to 17 min.", "r²SCAN relaxation in a fixed cell, 8 runs (68 atoms, 3×3×3 k-mesh): from 37 s (5 steps) to 74 s (6 steps) on 16 vCPUs (AMD EPYC), summing to 6.3 min.", "Together these used 6.2 vCPU-hours.", "Its runs, timed or not, include those on the perfect crystal, but not any shared ones behind its elements' energies and its competing phases."]}}